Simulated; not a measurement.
{"formula": "Bi2MnIrO8", "space_group": "Cmmm", "property": "relaxed structure and formation energy", "method": {"name": "r²SCAN+U (U = 1.7 eV on Mn)", "program": "dft", "known_error": "On oxides and halides with a U in our tests, it missed measured formation enthalpies by 0.03 eV per atom and volumes by 1% on average. Its competing phases and elements may have used any of our builds. Put on one zero, their energies agreed within 0.13 meV per atom in nine of ten, but about one magnetic run in fifty ended in another state."}, "notes": ["A learned potential took the relaxation's first steps, and DFT finished it. No distortion of lower symmetry was looked for, except any that an order of spins or orbitals brings, so the crystal may be unstable against one.", "The values with spin–orbit coupling rest on a further run, with no atom moved and the spins started along c. All the others leave it out. In our tests on four compounds of Pb, formation energies lay 0.12 eV per atom below measured enthalpies on average without the coupling, and 0.03 below with it.", "The hull is built from a list of measured and predicted phases of these elements, in the same method. Most of those were relaxed by a learned potential and then loosely by DFT, which in a few left the potential's cell as it was.", "The energies of the metals with a U, and of O₂, F₂ and Cl₂, each have a shift that is fitted to measured formation enthalpies.", "The states at the Fermi level are averaged over about 0.1 eV.", "A label such as O1 counts that element's sites, in the structure's order.", "The formation energy is relative to rhombohedral Bi, Mn's fitted energy, fcc Ir and O₂'s fitted energy.", "Our list of phases has no other structure of this formula, so none was compared.", "The magnetic orders were compared without spin–orbit coupling, which is strong on Ir, and can change which is lowest.", "r²SCAN+U can choose the wrong magnetic order, or give one to a crystal that really has none."], "caution": "Some of these results are doubtful; see the notes after them.", "structure": {"cell": {"a": 6.65, "b": 6.78, "c": 6.763}, "sites": [["Bi", "4k", 0, 0, 0.2477], ["Mn", "2b", 0.5, 0, 0], ["Ir", "2c", 0.5, 0, 0.5], ["O", "4g", 0.2095, 0, 0], ["O", "4h", 0.2137, 0, 0.5], ["O", "8n", 0, 0.3222, 0.2624]], "relaxed_in": "r²SCAN+U (U = 1.7 eV on Mn)", "before_relaxation": {"source": "a calculated one from the Alexandria database", "space_group": "Cmmm", "cell": {"a": 6.781, "b": 6.943, "c": 6.842}, "sites": [["Bi", "4k", 0, 0, 0.2478], ["Mn", "2b", 0.5, 0, 0], ["Ir", "2c", 0.5, 0, 0.5], ["O", "4g", 0.211, 0, 0], ["O", "4h", 0.2177, 0, 0.5], ["O", "8n", 0, 0.3236, 0.2668]]}}, "values": {"formation_energy_eV_per_atom": -1.215, "energy_above_hull_meV_per_atom": 124, "band_gap_eV": 0.0, "states_at_fermi_level_per_eV_per_atom": 0.23, "unenhanced_sommerfeld_coefficient_mJ_per_K2_per_mol_of_atoms": 0.55, "density_g_per_cm3": 8.64, "volume_Å3_per_atom": 12.71, "magnetic_order": "antiferromagnetic", "kind_of_order_is_decided_in_this_method": false, "net_moment_μB_per_formula_unit": 0.0, "formation_energy_with_spin_orbit_eV_per_atom": -1.142, "band_gap_with_spin_orbit_eV": 0.0, "states_at_fermi_level_with_spin_orbit_per_eV_per_atom": 0.25, "dimensions_of_bonding": 3, "is_polar": false, "nearest_neighbours_Å": {"Ir–O": 1.9, "Mn–O": 1.93, "Bi–O": 2.18}, "neighbours": {"Bi": "6 O (2 at 2.18, 2 at 2.19 and 2 at 2.22 Å) [BiO₆ octahedron, angles 80 to 100°]", "Mn": "6 O (2 at 1.93 and 4 at 2.15 Å) [MnO₆ octahedron, uneven bonds, angles 68 to 112°]", "Ir": "6 O (2 at 1.90 and 4 at 2.01 Å) [IrO₆ octahedron, angles 74 to 106°]", "O1": "1 Mn at 1.93 Å and 2 Bi at 2.18 Å", "O2": "1 Ir at 1.90 Å and 2 Bi at 2.22 Å", "O3": "1 Ir at 2.01 Å, 1 Mn at 2.15 Å and 1 Bi at 2.19 Å"}, "shortest_distances_of_other_pairs_Å": {"Bi–Bi": 3.35, "Mn–Ir": 3.38, "Bi–Mn": 3.72, "Bi–Ir": 3.74}, "lowest_mixture_of_other_formulas": [{"formula": "Bi3Ir3O11", "space_group": "Pn-3", "share_of_atoms": 0.472, "formation_energy_eV_per_atom": -1.198, "structure_is_from": "the Materials Project"}, {"formula": "Bi3Mn3O11", "space_group": "Pn-3", "share_of_atoms": 0.472, "formation_energy_eV_per_atom": -1.637, "structure_is_by_analogy": true}, {"formula": "O2", "share_of_atoms": 0.056}], "energy_above_that_mixture_meV_per_atom": 124}, "notes_on_the_results": {"notes": ["Through its 6 O, Bi shares edges with 2 Bi, and corners with 4 Mn and 4 Ir. Through its 6 O, Mn shares edges with 2 Ir, and corners with 8 Bi. Through its 6 O, Ir shares edges with 2 Mn, and corners with 8 Bi.", "Occupations of the d shells' natural orbitals, out of 1 for each spin, with U = 1.7 eV on Mn: Mn, majority 0.99 × 2, 0.98, 0.95, 0.61 and minority 0.20, 0.12, 0.07, 0.06, 0.03.", "The electrons with a U may settle in several states, and this is the lowest that a search found in this cell.", "The crystal comes out as a metal with its U, which suits insulators: a U favours moments, and an order of charges or orbitals that would open a gap can be missed."]}, "run_times": {"relaxation_and_ground_state": ["The learned potential PET-OMat, first guess at the structure, which DFT may not use (12 atoms): 9 s on 4 vCPUs (Intel Xeon).", "r²SCAN+U single point, 9 runs (spin-polarised): from 13 s (12 atoms, 72 k-points) to 23 s (12 atoms, 256 k-points, light settings) on 4 vCPUs (AMD EPYC), summing to 2.7 min.", "r²SCAN+U single point, 11 runs (spin-polarised): from 11 s (24 atoms, 96 k-points, light settings) to 37 s (48 atoms, 64 k-points, light settings) on 16 vCPUs (AMD EPYC), summing to 3.4 min.", "r²SCAN+U search for the lowest filling of the orbitals, 2 runs (spin-polarised, light settings): 23 s (12 atoms, 3×3×3 k-mesh) and 39 s (24 atoms, 16 k-points) on 4 vCPUs (AMD EPYC).", "r²SCAN+U relaxation, 2 runs (spin-polarised, 6 steps): 24 s (12 atoms, 256 k-points) and 34 s (24 atoms, 128 k-points) on 16 vCPUs (AMD EPYC).", "r²SCAN+U single point with band energies (24 atoms, 288 k-points, bands at 141 k-points, spin-polarised): 76 s on 16 vCPUs (AMD EPYC).", "r²SCAN+U single point with density of states (24 atoms, 75 k-points, 600-point k-mesh for the density of states, spin-polarised): 74 s on 16 vCPUs (AMD EPYC).", "r²SCAN+U+SOC single point with density of states (24 atoms, 75 k-points, 600-point k-mesh for the density of states): 97 s on 16 vCPUs (AMD EPYC).", "Together these used 2.5 vCPU-hours."]}}